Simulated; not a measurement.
{"material": "Fm-3m ZrC(100) on Pm-3m PrHg(100)", "family": "joints between two conductors", "design": {"substrate": "PrHg", "film": "ZrC", "fit": 1}, "method": "One abrupt interface between two stoichiometric slabs in vacuum, at 0 K, with the film strained to the substrate. Indices are on the axes of each space group's standard setting. Each crystal was relaxed beforehand in r²SCAN+rVV10 in VASP. The learned potential PET-MAD ranked its faces and endings, and with D3 chose the arrangement, and but for magnetic metals and some other magnets set the film's thinning and inner displacements and each slab's far face, which DFT holds as they are. r²SCAN+rVV10 in our DFT code (PAW, 480 eV, dipole correction) relaxed up to 6 Å on each side of the interface, and the same atoms of each slab alone, for up to three pairs of endings. The values are those of the pair with the highest work of separation less the cost of its two cuts, which is the potential's less what the bare slabs gain in DFT.", "check_against_measurements": {"summary": "The works were compared with published values for 30 pairs. The 6 pairs of solid elements, whose values rest on estimated surface energies, were 0.27 J/m² off (root mean square), but the 24 of a metal on a carbide, nitride or boride, mostly measured as liquid drops and then raised by 28% (the median by which the solid metals' calculated surface energies exceed their liquids' measured surface tensions), were 1.3 J/m² too high on average, and their differences hardly beat predicting none (1.15 against 1.26 J/m²). The work functions of 41 faces, nearly all of elements, were 0.31 eV off, and 0.11 eV too low on average. Works between other compounds, and the distance, are unchecked. About a fifth of the library was added after this comparison: most of its magnets, ordered alloys and semimetals, every crystal of over 24 atoms, and those with Pr, Nd or a noble gas.", "properties": {"work of separation": {"bar": "missed, with an error in a change of 1.18 J/m², against a bar of 0.45 and 1.44 for predicting no change", "least_change_taken_as_resolved": "1.45 J/m²"}, "contact potential": {"bar": "missed, with an error in a change of 0.41 eV, against a bar of 0.30 and 0.82 for predicting no change", "least_change_taken_as_resolved": "0.45 eV"}}}, "warnings": ["The 4f electrons of Pr are held in the core, as for a trivalent atom, by pslibrary's PAW files with an added f projector that was set by agreement with VASP.", "Nothing tests how far the two crystals would react in time, or whether this interface could be grown. Other faces, endings or oxygen contents can give very different values."], "substrate": {"formula": "PrHg", "space_group": "Pm-3m", "lattice_lengths_A": [3.825, 3.825, 3.825], "face": "(100)", "cells_in_the_ending": 1, "outer_planes_before_relaxing": "Pr, Hg at 1.9 Å", "on_the_relaxed_bare_face": "each element's outermost atom lies at a depth of 0.0 Å for Pr and 1.6 Å for Hg", "bare_work_function_eV": 3.23}, "film": {"formula": "ZrC", "space_group": "Fm-3m", "lattice_lengths_A": [4.705, 4.705, 4.705], "face": "(100)", "cells_in_the_ending": 1, "outer_planes_before_relaxing": "ZrC, ZrC at 2.4 Å", "on_the_relaxed_bare_face": "each element's outermost atom lies at a depth of 0.0 Å for C and 0.0 Å for Zr", "note": "The lattice lengths are the unstrained crystal's, and the bare levels the strained film's.", "bare_work_function_eV": 4.16}, "fit": "5 cells of ZrC(100) on 4 of PrHg(100), with [031] along [010], in 58.5 Å² and 82 atoms; the film is strained by +2.8% and +2.8% in the plane and −1.0% along its normal", "values": {"work_of_separation_J_per_m2": 2.18, "shortest_distance_across_A": 2.6, "contact_potential_eV": 0.92}, "standard_errors": {}, "definitions": {"work_of_separation_J_per_m2": "The energy to part the interface into two relaxed slabs, with the film still strained.", "shortest_distance_across_A": "The shortest distance between an atom of the substrate and one of the film.", "contact_potential_eV": "The film's work function less the substrate's, on the bare faces that join."}, "search": ["the learned potential PET-MAD, with D3's dispersion, relaxed 32 placings of 2 pairs of endings, and has a work of separation of 2.42 J/m² for this one", "PrHg ends, before relaxing and in one cell of its face, in Pr, Hg at 1.9 Å", "ZrC ends, before relaxing and in one cell of its face, in ZrC, ZrC at 2.4 Å", "the potential has no spin, and was given La in place of Pr"], "other_endings": ["in the same DFT with PrHg ending in Hg, Pr at 1.9 Å, which ranks 0.46 J/m² behind: contact potential +0.00 eV and work of separation 1.73 J/m², with a bare work function of 4.15 eV for PrHg and C–Hg nearest across (its joined cell's furthest atom, of Pr, moved 1.36 Å; less sure, for a rearranged joined cell)"], "bonding": "shortest distance across 2.60 Å (C–Pr, the film's atom first); contacts within 1.17 times their covalent radii and 0.7 Å of both atoms' shortest: C–Pr 6.8 per nm² at 2.60–2.61 Å, Zr–Pr 3.4 per nm² at 3.29–3.30 Å", "structure": {"cell_A": [[7.65, 0.0, 0.0], [0.0, 7.65, 0.0], [0.0, 0.0, 40.32]], "symbols": "Hg Pr Hg Pr Hg Pr Hg Pr Hg Pr Hg Pr Hg Pr Hg Pr Hg Pr Hg Pr Hg Pr Hg Pr Hg Pr Hg Pr Hg Pr Hg Pr Zr C Zr C Zr C Zr C Zr C Zr C Zr C Zr C Zr C Zr C Zr C Zr C Zr C Zr C Zr C Zr C Zr C Zr C Zr C Zr C Zr C Zr C Zr C Zr C Zr C", "substrate_atoms": 32, "positions_from_the_learned_potential_A": [[1.92, 1.9, 7.33], [0.01, 7.64, 9.15], [1.92, 1.92, 11.12], [0.0, 0.0, 13.13], [1.91, 1.91, 15.04], [7.64, 7.6, 17.05], [1.87, 1.86, 19.1], [7.09, 0.36, 21.14], [1.92, 5.73, 7.33], [0.01, 3.82, 9.15], [1.92, 5.74, 11.12], [0.0, 3.83, 13.13], [1.91, 5.74, 15.04], [7.62, 3.81, 17.02], [1.86, 5.73, 18.79], [0.4, 4.27, 21.15], [5.75, 1.9, 7.33], [3.83, 7.64, 9.15], [5.75, 1.92, 11.12], [3.83, 0.0, 13.13], [5.74, 1.91, 15.04], [3.87, 0.02, 17.1], [5.78, 1.96, 18.8], [3.36, 7.06, 21.16], [5.75, 5.73, 7.33], [3.83, 3.82, 9.15], [5.75, 5.74, 11.12], [3.83, 3.83, 13.13], [5.74, 5.74, 15.04], [3.79, 3.86, 17.08], [5.7, 5.66, 19.26], [4.28, 3.3, 21.16], [7.23, 2.59, 32.92], [6.47, 0.29, 32.99], [6.47, 0.3, 30.66], [7.23, 2.59, 30.7], [7.23, 2.59, 28.36], [6.47, 0.3, 28.36], [6.46, 0.29, 26.06], [7.23, 2.59, 26.02], [7.22, 2.58, 23.85], [6.47, 0.29, 23.64], [1.11, 7.18, 32.92], [0.35, 4.88, 32.99], [0.35, 4.89, 30.66], [1.11, 7.18, 30.7], [1.11, 7.18, 28.36], [0.35, 4.89, 28.36], [0.33, 4.89, 26.06], [1.11, 7.18, 26.02], [1.13, 7.17, 23.85], [0.34, 4.88, 23.65], [4.17, 1.06, 32.92], [3.41, 6.41, 32.99], [3.41, 6.42, 30.66], [4.17, 1.06, 30.7], [4.17, 1.06, 28.36], [3.41, 6.42, 28.36], [3.42, 6.42, 26.06], [4.17, 1.07, 26.02], [4.18, 1.08, 23.85], [3.41, 6.42, 23.65], [5.7, 5.65, 32.92], [4.94, 3.35, 32.99], [4.94, 3.36, 30.66], [5.7, 5.65, 30.7], [5.7, 5.65, 28.36], [4.94, 3.36, 28.36], [4.94, 3.37, 26.06], [5.7, 5.65, 26.0], [5.7, 5.65, 23.79], [4.93, 3.36, 23.65], [2.64, 4.12, 32.92], [1.88, 1.82, 32.99], [1.88, 1.83, 30.66], [2.64, 4.12, 30.7], [2.64, 4.12, 28.36], [1.88, 1.83, 28.36], [1.87, 1.83, 26.08], [2.63, 4.12, 26.02], [2.62, 4.14, 23.85], [1.88, 1.83, 23.58]], "relaxed_positions_A": [[1.92, 1.9, 7.33], [0.01, 7.64, 9.15], [1.92, 1.92, 11.12], [0.0, 0.0, 13.13], [1.91, 1.91, 15.04], [7.71, 7.57, 17.04], [1.87, 1.89, 19.04], [7.09, 0.37, 21.02], [1.92, 5.73, 7.33], [0.01, 3.82, 9.15], [1.92, 5.74, 11.12], [0.0, 3.83, 13.13], [1.91, 5.74, 15.04], [7.58, 3.77, 17.0], [1.89, 5.72, 18.71], [0.4, 4.28, 21.02], [5.75, 1.9, 7.33], [3.83, 7.64, 9.15], [5.75, 1.92, 11.12], [3.83, 0.0, 13.13], [5.74, 1.91, 15.04], [3.91, 0.07, 17.07], [5.79, 1.95, 18.72], [3.35, 7.08, 21.03], [5.75, 5.73, 7.33], [3.83, 3.82, 9.15], [5.75, 5.74, 11.12], [3.83, 3.83, 13.13], [5.74, 5.74, 15.04], [3.75, 3.89, 17.04], [5.7, 5.67, 19.23], [4.3, 3.32, 21.03], [7.23, 2.6, 32.83], [6.47, 0.3, 32.9], [6.47, 0.3, 30.58], [7.23, 2.6, 30.61], [7.23, 2.6, 28.28], [6.47, 0.3, 28.28], [6.47, 0.29, 25.97], [7.23, 2.59, 25.92], [7.23, 2.58, 23.75], [6.49, 0.3, 23.55], [1.11, 7.19, 32.83], [0.35, 4.89, 32.9], [0.35, 4.89, 30.58], [1.11, 7.19, 30.61], [1.11, 7.19, 28.28], [0.35, 4.89, 28.28], [0.34, 4.89, 25.97], [1.12, 7.18, 25.92], [1.13, 7.18, 23.75], [0.35, 4.87, 23.56], [4.17, 1.07, 32.83], [3.41, 6.42, 32.9], [3.41, 6.42, 30.58], [4.17, 1.07, 30.61], [4.17, 1.07, 28.28], [3.41, 6.42, 28.28], [3.42, 6.42, 25.97], [4.18, 1.08, 25.93], [4.18, 1.08, 23.76], [3.41, 6.45, 23.56], [5.7, 5.66, 32.83], [4.94, 3.36, 32.9], [4.94, 3.36, 30.58], [5.7, 5.66, 30.61], [5.7, 5.66, 28.28], [4.94, 3.36, 28.28], [4.94, 3.37, 25.97], [5.7, 5.66, 25.9], [5.7, 5.66, 23.68], [4.92, 3.37, 23.56], [2.64, 4.13, 32.83], [1.88, 1.83, 32.9], [1.88, 1.83, 30.58], [2.64, 4.13, 30.61], [2.64, 4.13, 28.28], [1.88, 1.83, 28.28], [1.88, 1.83, 26.0], [2.64, 4.14, 25.92], [2.63, 4.13, 23.75], [1.88, 1.83, 23.56]], "largest_force_eV_per_A": 0.063}, "run_times": ["structure search with the learned potential PET-MAD and D3 (82 atoms): 107 s on 16 vCPUs (AMD EPYC).", "r²SCAN+rVV10 relaxation of a slab in our DFT code, 2 runs (50 to 82 atoms): 53 to 100 s each on 16 vCPUs (AMD EPYC, Intel Xeon).", "r²SCAN+rVV10 single point of a slab in our DFT code, 2 runs (50 to 82 atoms): 15 to 119 s each on 16 vCPUs (AMD EPYC, Intel Xeon).", "r²SCAN+rVV10 relaxation of a slab in our DFT code, 3 runs (32 to 82 atoms): 103 to 465 s each on 16 vCPUs (AMD EPYC, Intel Xeon).", "r²SCAN+rVV10 single point of a slab in our DFT code, 3 runs (32 to 82 atoms): 156 to 1,226 s each on 16 vCPUs (AMD EPYC, Intel Xeon)."]}